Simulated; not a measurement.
{"formula": "Rb2Li2P2S6", "space_group": "C2/m", "property": "band gap", "method": {"name": "HSE06, without phonons or spin–orbit coupling, but for the values that name the coupling", "program": "dft", "known_error": "In our tests on 150 semiconductors to which it gave 1 to 4 eV, HSE06 missed the measured gap by 0.3 eV on average, and was up to about 1 eV too narrow in ionic ones."}, "notes": ["HSE06's band edges were sought on its k-mesh, at points where the ground state's bands lie at or near their edges, and where its own levels pointed to a narrower gap. So a place that symmetry doesn't fix is usually taken from those bands, and is only rough.", "Coordinates of k are in the reciprocal axes of the conventional cell."], "structure": {"cell": {"a": 12.154, "b": 7.016, "c": 7.166, "beta": 99.89}, "sites": [["Rb", "4i", 0.1651, 0, 0.7184], ["Li", "4g", 0, 0.304, 0], ["P", "4i", 0.4821, 0, 0.65], ["S", "4i", 0.3704, 0, 0.1647], ["S", "8j", 0.1007, 0.2547, 0.3184]], "relaxed_in": "r²SCAN+rVV10", "starting_structure": "a calculated one from the Alexandria database"}, "values": {"band_gap_eV": 3.49, "gap_type": "indirect", "valence_top_at": "near k = (0.29, 0, 0.09)", "conduction_bottom_at": "near k = (0.61, 0, −0.52)", "least_direct_gap_eV": 3.67, "least_direct_gap_at": "near k = (0.46, 0, 0.43)", "band_gap_with_spin_orbit_eV": 3.49}, "ground_state": {"method": "r²SCAN+rVV10", "program": "dft", "energy_above_hull_meV_per_atom": 47, "band_gap_eV": 2.77, "magnetic_order": "none"}, "notes_on_the_results": {"notes": ["Spin–orbit coupling doesn't change the gap in r²SCAN on this structure, and so is taken not to change HSE06's."]}, "run_times": {"this_property": ["HSE06 single point with band energies (12 atoms, 36 k-points, bands at 6 k-points): 10 s on 16 vCPUs (AMD EPYC).", "r²SCAN single point, 2 runs (12 atoms): 8 s (36 k-points) and 13 s (144 k-points) on 4 vCPUs (Intel Xeon).", "r²SCAN single point with band energies (12 atoms, 36 k-points, bands at 77 k-points): 5 s on 16 vCPUs (Intel Xeon).", "r²SCAN single point with band energies, 2 runs (12 atoms, 36 k-points): 12 s (bands at 33 k-points) and 16 s (bands at 43 k-points) on 4 vCPUs (Intel Xeon).", "r²SCAN+SOC single point with band energies (12 atoms, 36 k-points, with a search for the band edges over many further k-points): 7 s on 16 vCPUs (AMD EPYC).", "Together these used 9.1 vCPU-minutes.", "Of these, the runs added for a study of the band edges with spin–orbit coupling (methods run: r²SCAN, r²SCAN+SOC) used 6.5 vCPU-minutes.", "A calculation may also rest on runs that weren't added for it."]}}